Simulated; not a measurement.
{"formula": "BaV2F7", "space_group": "P2_1/c", "property": "band gap", "method": {"name": "HSE06, without phonons or spin–orbit coupling", "program": "dft", "known_error": "In our tests on 44 magnetic insulators of 3d metals, HSE06 missed the measured gap, mostly an edge of absorption, by 0.7 eV on average, and was usually too wide."}, "notes": ["HSE06 can hold up moments and open a false gap in a compound that is really a metal, as many with one d electron or a mixed valence are.", "Coordinates of k are in the reciprocal axes of the conventional cell.", "The remaining notes are on the crystal's structure and ground state.", "r²SCAN+U can choose the wrong magnetic order, or give one to a crystal that really has none."], "caution": "The crystal's structure or ground state is in some doubt; see the notes after the results.", "values": {"band_gap_eV": 1.0, "gap_type": "direct", "valence_top_at": "zone-boundary point k = (0.5, 0, 0)", "conduction_bottom_at": "zone-boundary point k = (0.5, 0, 0)", "least_direct_gap_eV": 1.0, "sizes_of_the_largest_moments_within_atomic_spheres_μB": {"V": 2.21}}, "structure": {"cell": {"a": 5.52, "b": 10.979, "c": 9.029, "beta": 94.79}, "sites": [["Ba", "4e", 0.2279, 0.1657, 0.0355], ["V", "4e", 0.1747, 0.5652, 0.1202], ["V", "4e", 0.3143, 0.619, 0.7396], ["F", "4e", 0.0098, 0.5138, 0.7176], ["F", "4e", 0.1153, 0.7342, 0.211], ["F", "4e", 0.1443, 0.0958, 0.5057], ["F", "4e", 0.296, 0.5944, 0.526], ["F", "4e", 0.3409, 0.6447, 0.9525], ["F", "4e", 0.3866, 0.2137, 0.7738], ["F", "4e", 0.4988, 0.5313, 0.2409]], "relaxed_in": "r²SCAN+U (U = 1 eV on V)", "starting_structure": "a guess, made by putting other elements into another crystal's structure, and relaxing or resizing it with learned potentials"}, "ground_state": {"method": "r²SCAN+U", "program": "dft", "energy_above_hull_meV_per_atom": 0, "band_gap_eV": 0.19, "magnetic_order": "ferromagnetic", "kind_of_order_is_decided_in_this_method": false}, "notes_on_the_results": {"notes": ["Both edges belong to the majority spin.", "The conduction bands are as low at the zone-boundary point k = (0, 0, 0.5), to within 0.01 eV.", "The remaining notes are on the crystal's structure and ground state.", "The magnetic order is undecided, since the lowest states are too close to rank with confidence.", "The gap depends on the order: in r²SCAN+U and on the same k-points, another state, with opposed spins and no net moment, has a gap that is 0.09 eV wider."]}, "run_times": {"this_property": ["HSE06 single point with band energies, 3 runs (40 atoms, 16 k-points, spin-polarised): from 1.7 min (bands at 5 k-points) to 2.8 min (bands at 6 k-points) on 32 vCPUs, summing to 6.5 min.", "PBEsol+U single point, 2 runs (40 atoms, 6 k-points, spin-polarised): 26 to 38 s each on 4 vCPUs (Intel Xeon).", "PBEsol+U search for the lowest filling of the orbitals (40 atoms, 6 k-points, spin-polarised, light settings): 18 min on 4 vCPUs (Intel Xeon).", "Together these used 4.7 vCPU-hours."]}}